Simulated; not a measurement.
{"material": "amorphous C₈₄H₁₆ at 2.822 g/cm³", "family": "covalent amorphous films", "design": {"base": "C", "second": "H", "second_percent": 16, "third": null, "third_percent": 0, "fourth": null, "fourth_percent": 0, "packing": 90}, "nominal_atomic_percent": {"C": 84.0, "H": 16.0}, "method": "One cell of this glass, which learned potentials quenched from the melt and DFT then relaxed. One cell's values scatter about the glass's. Springs hindered gas molecules from forming while it was hot, and where there is Si they also hinder any O from bonding to C or H. The density is an input. So fast a quench leaves far more dangling bonds than a real film has, and the composition may really crystallise or unmix. VASP then calculated the cells in r²SCAN+rVV10 at one k-point, without spin. A cell counts as relaxed if no force is over 0.15 eV/Å. A learned potential proposes how the ions follow a strain or a field, and directions in which it slides are pinned. That can leave one cell's modulus a fifth too high. The moduli are Voigt's averages, an upper bound. Neighbours are counted within 0.4 Å of the sum of their covalent radii but not across four-membered rings, and their means are over the atoms other than hydrogen. The mean bond length averages each kind of bond's median, and leaves out bonds to hydrogen. The formation energy is from the elements' crystals and molecules, whose runs had their own cutoff and k-meshes, with no correction. The electrons' responses are plain r²SCAN's. The spectrum is of independent electrons on a finer mesh, with the empty bands raised by HSE06's shift. The index is at 633 nm, from ε∞ in a finite field, with that spectrum's dispersion. A defect's absorption can pull a cell's index below √ε∞.", "check_against_measurements": {"summary": "Against measurements on deposited films, at their measured densities, this method's mean error, and its root-mean-square error in a change, were: Young's modulus 15% high and 31% (9 cases, and 4 with no value); index 31% high and 76% (10 cases, and 7 with no value); dielectric constant κ 4% low and 23% (13 cases, and 1 with no value). Over amorphous materials of all sorts, they were 1% high and 2% for 50 bond lengths, and 1% high and 13% for 53 coordination numbers. The index did no better than predicting no change. No formation energy or thermal conductivity was compared.", "properties": {"Young's modulus": {"bar": "missed, with an error in a change of 31%, against a bar of 22% and 143% for predicting no change", "least_change_taken_as_resolved": "37%"}, "dielectric constant κ": {"bar": "missed, with an error in a change of 23%, against a bar of 15% and 40% for predicting no change", "least_change_taken_as_resolved": "27%"}, "mean bond length": {"bar": "missed, with an error in a change of 2.7% among films, against a bar of 2% and 22% for predicting no change", "least_change_taken_as_resolved": "4%"}, "mean coordination number": {"bar": "missed, with an error in a change of 13% (15% among films), against a bar of 10% and 69% for predicting no change", "least_change_taken_as_resolved": "17%"}}, "failed": {"refractive index": "an error in a change of 76%, against a bar of 3.5% and 18% for predicting no change"}}, "atoms_in_the_cell": {"C": 95, "H": 18}, "density_g_per_cm3": 2.822, "youngs_modulus_gpa": 537.999, "mean_coordination": 3.579, "mean_bond_length_angstrom": 1.497, "formation_energy_ev_per_atom": 0.426, "pressure_gpa": 18.584, "bulk_modulus_gpa": 321.407, "shear_modulus_gpa": 220.307, "failures": [], "structure_from_the_learned_potential": {"cubic_cell_side_angstrom": 8.803, "positions_angstrom": {"C": [[3.786, 4.249, 2.688], [2.899, 8.037, 8.596], [0.386, 6.676, 6.623], [7.396, 0.106, 6.988], [6.336, 1.022, 7.116], [0.331, 4.688, 4.935], [1.504, 0.459, 7.072], [1.676, 1.774, 7.182], [0.248, 5.369, 6.318], [0.441, 1.363, 1.243], [7.204, 5.403, 3.478], [6.038, 8.637, 3.049], [7.869, 3.795, 1.595], [7.018, 7.717, 2.772], [3.766, 4.251, 6.759], [7.454, 6.876, 3.891], [7.401, 2.984, 6.079], [0.264, 6.135, 0.314], [4.916, 5.175, 2.388], [2.08, 2.335, 8.499], [0.893, 2.409, 0.559], [0.923, 5.739, 3.941], [7.807, 2.692, 2.6], [7.741, 6.106, 1.071], [4.874, 6.377, 1.6], [2.532, 3.167, 4.467], [7.85, 8.521, 5.631], [3.537, 0.912, 5.013], [7.721, 7.574, 1.542], [2.176, 8.377, 3.376], [0.476, 7.772, 1.831], [5.688, 1.286, 8.332], [7.122, 2.978, 3.834], [6.656, 4.216, 5.655], [0.435, 3.742, 0.904], [5.339, 3.786, 5.061], [4.551, 6.14, 5.449], [4.344, 3.072, 7.098], [5.931, 4.829, 3.118], [2.338, 0.17, 4.739], [5.723, 3.481, 3.631], [6.181, 0.592, 0.704], [3.54, 2.225, 5.122], [0.344, 7.679, 5.554], [4.453, 2.114, 8.234], [3.184, 4.526, 4.14], [0.582, 4.776, 8.618], [1.118, 6.42, 1.517], [6.659, 5.454, 0.225], [3.62, 7.414, 7.681], [4.619, 2.922, 2.782], [8.503, 4.552, 7.458], [0.659, 8.139, 3.256], [4.173, 4.738, 5.292], [8.661, 0.624, 3.531], [4.841, 6.686, 7.865], [7.217, 8.448, 0.482], [5.493, 8.202, 4.41], [0.658, 5.375, 2.527], [1.464, 8.401, 8.359], [3.158, 7.08, 3.418], [4.839, 2.609, 5.774], [5.299, 6.129, 6.643], [7.178, 5.166, 7.715], [2.728, 4.524, 1.656], [1.343, 4.138, 2.049], [1.469, 8.651, 5.739], [0.295, 7.266, 8.028], [4.567, 1.678, 2.257], [1.108, 3.272, 5.012], [3.565, 6.972, 1.903], [2.393, 5.875, 4.153], [3.364, 1.797, 0.191], [1.101, 0.098, 1.048], [1.102, 2.908, 6.443], [3.36, 8.273, 1.179], [7.153, 1.977, 5.002], [8.466, 3.117, 7.009], [6.774, 7.584, 5.023], [0.195, 7.058, 4.174], [2.359, 0.229, 1.939], [5.362, 6.187, 0.225], [4.497, 7.048, 4.287], [3.484, 1.047, 1.446], [6.368, 5.211, 6.678], [5.781, 1.465, 5.779], [7.657, 4.395, 4.496], [8.031, 0.84, 4.714], [4.863, 0.327, 5.364], [2.567, 6.033, 1.274], [5.694, 0.765, 2.081], [8.021, 5.183, 2.233], [8.522, 1.564, 2.456], [7.842, 8.2, 8.077], [6.667, 3.924, 0.677]], "H": [[0.539, 2.577, 4.421], [2.459, 6.198, 5.198], [1.609, 4.801, 8.277], [5.741, 3.619, 1.129], [2.405, 2.621, 3.537], [3.162, 7.278, 6.71], [6.764, 3.276, 8.62], [5.016, 6.318, 3.676], [1.661, 3.751, 6.836], [3.086, 4.033, 0.763], [3.261, 4.965, 7.389], [5.655, 7.014, 2.043], [8.355, 2.425, 7.85], [4.714, 8.536, 6.268], [6.563, 6.958, 5.851], [1.279, 3.331, 2.747], [2.337, 3.352, 8.262], [2.745, 6.043, 0.217]]}}, "structure_relaxed_by_dft": {"cubic_cell_side_angstrom": 8.803, "positions_angstrom": {"C": [[3.789, 4.242, 2.687], [2.911, 8.037, 8.603], [0.404, 6.683, 6.63], [7.407, 0.11, 6.997], [6.346, 1.033, 7.117], [0.33, 4.695, 4.936], [1.505, 0.454, 7.064], [1.687, 1.773, 7.154], [0.255, 5.382, 6.317], [0.404, 1.342, 1.233], [7.208, 5.405, 3.488], [6.047, 8.653, 3.068], [7.846, 3.784, 1.603], [7.065, 7.77, 2.803], [3.731, 4.247, 6.727], [7.463, 6.885, 3.907], [7.384, 2.95, 6.14], [0.256, 6.132, 0.322], [4.924, 5.166, 2.376], [2.045, 2.324, 8.485], [0.811, 2.392, 0.498], [0.927, 5.732, 3.943], [7.773, 2.667, 2.597], [7.733, 6.104, 1.083], [4.874, 6.381, 1.596], [2.529, 3.168, 4.458], [7.856, 8.523, 5.639], [3.535, 0.911, 5.009], [7.746, 7.582, 1.557], [2.185, 8.366, 3.389], [0.489, 7.761, 1.836], [5.69, 1.293, 8.34], [7.122, 2.973, 3.843], [6.665, 4.194, 5.663], [0.41, 3.734, 0.902], [5.348, 3.777, 5.065], [4.554, 6.133, 5.461], [4.323, 3.078, 7.097], [5.928, 4.834, 3.125], [2.349, 0.162, 4.742], [5.724, 3.482, 3.641], [6.188, 0.599, 0.706], [3.539, 2.223, 5.115], [0.353, 7.682, 5.557], [4.446, 2.129, 8.236], [3.196, 4.523, 4.134], [0.567, 4.777, 8.618], [1.12, 6.409, 1.515], [6.657, 5.454, 0.227], [3.656, 7.458, 7.676], [4.618, 2.927, 2.782], [8.501, 4.565, 7.445], [0.673, 8.132, 3.262], [4.193, 4.716, 5.278], [8.658, 0.608, 3.529], [4.886, 6.746, 7.856], [7.242, 8.473, 0.502], [5.493, 8.209, 4.428], [0.664, 5.362, 2.528], [1.478, 8.398, 8.36], [3.159, 7.077, 3.429], [4.828, 2.605, 5.779], [5.282, 6.111, 6.64], [7.164, 5.165, 7.707], [2.729, 4.509, 1.649], [1.334, 4.118, 2.033], [1.468, 8.655, 5.736], [0.295, 7.269, 8.035], [4.571, 1.69, 2.248], [1.103, 3.284, 4.998], [3.558, 6.959, 1.904], [2.398, 5.873, 4.166], [3.35, 1.804, 0.185], [1.108, 0.096, 1.052], [1.107, 2.922, 6.425], [3.356, 8.272, 1.185], [7.129, 1.962, 5.017], [8.485, 3.127, 7.003], [6.78, 7.591, 5.041], [0.201, 7.052, 4.18], [2.366, 0.235, 1.949], [5.361, 6.202, 0.214], [4.485, 7.063, 4.296], [3.493, 1.052, 1.438], [6.331, 5.155, 6.695], [5.777, 1.461, 5.774], [7.656, 4.397, 4.5], [8.034, 0.844, 4.723], [4.862, 0.33, 5.371], [2.569, 6.023, 1.268], [5.71, 0.784, 2.095], [8.016, 5.179, 2.244], [8.518, 1.541, 2.451], [7.859, 8.215, 8.091], [6.656, 3.914, 0.666]], "H": [[0.513, 2.597, 4.417], [2.458, 6.198, 5.208], [1.598, 4.793, 8.283], [5.712, 3.595, 1.08], [2.423, 2.628, 3.519], [3.198, 7.31, 6.705], [6.792, 3.276, 8.603], [5.027, 6.386, 3.657], [1.683, 3.761, 6.807], [3.104, 4.017, 0.76], [3.172, 4.955, 7.325], [5.629, 7.028, 2.027], [8.438, 2.458, 7.904], [4.707, 8.542, 6.276], [6.584, 6.967, 5.877], [1.268, 3.311, 2.733], [2.296, 3.344, 8.278], [2.756, 6.04, 0.208]]}}, "run_times": ["melt and quenches on learned NEPs in LAMMPS, and an anneal on PET-MAD-S 1.6, 6 runs (112 to 113 atoms): 6,217 to 6,350 s each on 4 vCPUs (AMD EPYC).", "r²SCAN+rVV10 relaxation in VASP, 6 runs (112 to 113 atoms): 211 to 1,004 s each on 16 vCPUs (AMD EPYC, Intel Xeon).", "r²SCAN response to a field in VASP, with no result, 3 runs: 38 to 84 s each on 16 vCPUs (AMD EPYC, Intel Xeon).", "r²SCAN+rVV10 elastic constants in VASP, 6 runs (112 to 113 atoms): 419 to 752 s each on 16 vCPUs (AMD EPYC, Intel Xeon).", "HSE06 levels in VASP, 4 runs (112 to 113 atoms): 74 to 413 s each on 16 vCPUs (AMD EPYC, Intel Xeon).", "r²SCAN optical spectrum in VASP, 4 runs (112 to 113 atoms): 388 to 453 s each on 16 vCPUs (AMD EPYC).", "r²SCAN response to a field in VASP (113 atoms): 604 s on 16 vCPUs (Intel Xeon).", "r²SCAN+rVV10 force constants in VASP (113 atoms): 878 s on 16 vCPUs (Intel Xeon)."]}